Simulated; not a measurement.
{"formula": "In2O3", "space_group": "Ia-3", "property": "the elastic constants, and the bulk, shear and Young's moduli", "method": {"name": "small strains, starting from the crystal as relaxed in r²SCAN+D4", "program": "our DFT code", "run_in": "r²SCAN+D4", "as_run": ["Our DFT code strained the relaxed crystal, in r²SCAN+D4."], "in_general": "The cell is strained slightly along each independent direction, its atoms are relaxed, and the elastic constants are read from the stresses, in the ground state's own method and magnetic order. The moduli are Hill's means for a dense polycrystal at 0 K. They say how a perfect crystal gives at first, and nothing of when it yields or breaks. Our DFT code, VASP or ABINIT gives the forces and stresses, and our own scripts fit the constants to them. Outside our DFT code they also relax the atoms, and they correct VASP's stress for its cutoff."}, "notes": ["Our DFT code strained the relaxed crystal, in r²SCAN+D4."], "values": {"bulk_modulus_in_GPa": 172, "shear_modulus_in_GPa": 65, "Young's_modulus_in_GPa": 173}, "structure": {"cell": {"a": 10.135}, "sites": [["In", "8a", 0, 0, 0], ["In", "24d", 0.2839, 0, 0.25], ["O", "48e", 0.0955, 0.1404, 0.6319]], "relaxed_in": "r²SCAN+D4", "starting_structure": "a measured one from the Crystallography Open Database"}, "notes_on_the_results": {"notes": ["Elastic constants in GPa (atoms relaxed under strains of about 1%): C₁₁ = 256, C₁₂ = 130, C₄₄ = 66.0.", "A polycrystal, by Hill's mean: bulk modulus 172 GPa, shear modulus 64.9 GPa, Young's modulus 173 GPa, Poisson's ratio 0.33.", "A scan of these strained cells with the program dftd4 found no sharp step in D4."]}, "run_times": {"this_calculation": ["Our DFT code, r²SCAN+D4 relaxation in a fixed cell for the elastic constants, 3 runs (40 atoms, 32 k-points, 4 steps): 23 to 92 s each on 16 vCPUs, summing to 2.6 min.", "dftd4, D4 dispersion coefficients under strain (40 atoms): 2 s on 4 vCPUs (AMD EPYC).", "Together these used 41 vCPU-minutes."]}}